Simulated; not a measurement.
{"formula": "H2O", "space_group": "C222_1", "property": "spin–orbit splittings at the band edges", "method": {"name": "r²SCAN with spin–orbit coupling", "program": "dft", "known_error": "In our tests on 11 semiconductors with no atom heavier than tellurium, r²SCAN's split-off energies were typically 5% under the measured ones (in Carrier and Wei, arXiv:cond-mat/0403409), while its gaps are usually too narrow, and its spin splittings have had only one test against measurement (Sakano et al., arXiv:1205.3005)."}, "notes": ["The bands, and so the gap, were made self-consistent with spin–orbit coupling, with no atom moved.", "Coordinates of k are in the reciprocal axes of the conventional cell.", "The remaining notes are on the crystal's structure and ground state.", "The gap in r²SCAN+rVV10 is typically 20 to 30% too narrow, by our tests."], "caution": "The crystal's structure or ground state is in some doubt; see the notes after the results.", "structure": {"cell": {"a": 4.397, "b": 7.119, "c": 6.541}, "sites": [["H", "4a", -0.0162, 0, 0], ["H", "4b", 0, 0.1587, 0.25], ["H", "8c", 0.1957, 0.2246, 0.4793], ["O", "8c", -0.0101, 0.1581, 0.0658]], "relaxed_in": "r²SCAN+rVV10", "starting_structure": "a calculated one from the Materials Project"}, "values": {"r²SCAN_gap_without_the_coupling_eV": 5.7, "r²SCAN_gap_with_the_coupling_eV": 5.7, "valence_top_at": "zone-boundary point k = (0, 1, 0)", "conduction_bottom_at": "Γ", "valence_spin_splitting_meV": 0, "valence_spin_splitting_coefficient_α_eV_Å": "under 0.05", "conduction_spin_splitting_meV": 0, "conduction_spin_splitting_coefficient_α_eV_Å": "under 0.05"}, "measured": ["Measured on H2O (ice, P63/mmc): optical gap 7.4 eV (ultraviolet absorption edge)."], "ground_state": {"method": "r²SCAN+rVV10", "program": "dft", "energy_above_hull_meV_per_atom": 57, "magnetic_order": "none"}, "notes_on_the_results": {"notes": ["Without the coupling, neither edge is a threefold level that lies clear of the other bands, so no split-off energy is given.", "Spins at the valence edge: the band's two branches lie within 1 meV of each other. Near the zone-boundary point k = (0, 1, 0) they have no splitting that is linear in k, or one with a coefficient under 0.05 eV Å. The fit gives about 0.007, which is too small to be resolved here.", "Spins at the conduction edge: the band's two branches lie within 1 meV of each other. Near Γ they have no splitting that is linear in k, or one with a coefficient under 0.05 eV Å.", "The remaining notes are on the crystal's structure and ground state.", "The crystal's relaxation moved far from the starting structure.", "The crystal lies 57 meV per atom above another structure of this formula, one from the Materials Project in space group R-3, made of separate H₂O molecules."]}, "run_times": {"this_property": ["r²SCAN single point, 2 runs (12 atoms): 8 s (96 k-points) and 8 s (360 k-points) on 4 vCPUs (Intel Xeon).", "r²SCAN single point with band energies, 2 runs (12 atoms, 96 k-points): 7 s (bands at 8 k-points) and 9 s (bands at 98 k-points) on 4 vCPUs (Intel Xeon).", "r²SCAN+SOC single point with band energies (12 atoms, 96 k-points, with a search for the band edges over many further k-points): 8 s on 16 vCPUs (AMD EPYC).", "Together these used 4.3 vCPU-minutes."]}}